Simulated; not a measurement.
{"formula": "In2Te3", "space_group": "Imm2", "property": "the gap and the moments in HISS, a hybrid with two range separations", "method": {"name": "a middle-range hybrid, starting from the crystal as relaxed in r²SCAN+rVV10", "program": "dft", "run_in": "HISS", "in_general": "HISS has exact exchange only at middle range (Lucero et al., 2012). Spin–orbit coupling and zero-point motion are left out. Allowing for those, in our tests it usually beat HSE06 in main-group semiconductors above 1.5 eV (tetrahedral ones mostly within 0.3), copper and silver halides, and wide-gap ionic crystals, though there it stays too narrow. Narrower gaps were too wide, and transition-metal oxides' by up to 3 eV. The DFT code gives the levels and the moments, and our own scripts find the band edges among them.", "caveats": ["Spin–orbit coupling, which is left out, may narrow this gap. In our tests on 257 tellurides, pooled over methods from PBE and r²SCAN to hybrids and G₀W₀, it took 0.2 eV off the gap in the median, and up to 0.6.", "The authors of HISS fitted its three parameters partly to the band gaps of a small set of solids, and this crystal may have been among them.", "The real crystal is zinc blende with a third of its In sites empty, at random or in a large superstructure. This is a small ordered model of it, in Imm2."]}, "notes": ["The DFT code calculated the crystal as relaxed in r²SCAN+rVV10, with no atom moved, in HISS, which has exact exchange only at middle range, on PBE: at most 36%, where two electrons are 0.8 Å apart, and none where they meet or are far apart."], "values": {"band_gap_by_HISS_in_eV": 1.2, "excess_of_the_least_direct_gap_over_the_band_gap_by_HISS_in_eV": 0.04}, "structure": {"cell": {"a": 4.377, "b": 13.18, "c": 6.246}, "sites": [["In", "4d", 0, 0.16, 0], ["Te", "2a", 0, 0, 0.2784], ["Te", "4d", 0, 0.3502, 0.2086]], "relaxed_in": "r²SCAN+rVV10", "starting_structure": "a calculated one from the Materials Project"}, "notes_on_the_results": {"notes": ["Band gap (HISS): 1.20 eV, indirect, from the zone-boundary point k = (0, 1, 0) to Γ. The least direct gap is 1.24 eV, at Γ. Spin–orbit coupling, which is left out, may narrow this gap. In our tests on 257 tellurides, pooled over methods from PBE and r²SCAN to hybrids and G₀W₀, it took 0.2 eV off the gap in the median, and up to 0.6. r²SCAN+rVV10's own gap is 0.56 eV, and its least direct gap is 0.61 eV. Here k is in the reciprocal axes of the conventional cell."]}, "run_times": {"this_calculation": ["HISS single point with band energies (5 atoms, 72 k-points, bands at 3 k-points): 2.0 min on 16 vCPUs (Intel Xeon)."]}}